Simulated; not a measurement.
{"material": "amorphous Nb₀.₇B₀.₃O₂.₂ on Si", "family": "amorphous insulators on silicon, germanium and other cubic channels", "design": {"channel": "Si", "host": "Nb", "guest": "B", "share": 0.3, "nitrogen": 0}, "what": "one periodic stack of amorphous Nb₀.₇B₀.₃O₂.₂ and Si(001), with two interfaces", "formula": "Nb25B11O95Si88", "method": "A stack is periodic, with two abrupt interfaces on Si(001), and has no native oxide, interlayer, hydrogen or fixed charge. The insulator has just enough extra anions to take the electrons of the faces' cut bonds. The insulator was melted and quenched between the faces by the learned potential PET-MAD, with every mass set to 25 u, under restraints that keep the channel whole, its back bonds free of anions, the anions apart and the film unpolarised. Then r²SCAN relaxed it for up to about eight steps at one k-point, with the channel's inner planes held, and lined up the two sides by the potentials at their atoms. The insulator's edges are medians over 6 cells of the glass alone, which PET-MAD quenched and r²SCAN relaxed. They are from PBE0 with 1/ε∞ of exact exchange, in one snapshot of PET-MAD's zero-point and 300 K vibrations. The channel's edges are HSE06's at r²SCAN's lattice, with the valence edge raised as spin–orbit coupling raises r²SCAN's. The code is our DFT code, but for the channel's lattice and spin–orbit shift and the glass's ε∞, which are VASP's.", "check_against_measurements": {"summary": "This method failed its check, against internal photoemission from one group on 12 channels and photoemission from seven groups on silicon. Between channels, a change in the insulator's conduction edge over the channel's valence edge was 0.68 eV off (root mean square), where 0.5 was allowed and predicting no change gives 0.70. A change of insulator was 0.69 eV off for electrons, against 0.64, and 0.87 for holes, against 0.92. Without silica, both were about twice as far off as predicting no change. Against internal photoemission, the conduction edges of insulators other than silica lay 0.5 eV too low on silicon, on average, and 0.5 eV too high on germanium. Barriers for holes were 0.7 eV too high on average, and Al₂O₃'s and HfO₂'s on silicon 0.9 to 2.3 eV too high. Nine of the alloy channels weren't compared, SiGe among them. The channel's gap, which the barrier for electrons subtracts, is unchecked, as are the density, the permittivity and the bonds.", "properties": {}}, "caveats": ["The potential feels no long-range field, and it sets where the ions near the interface end up, and so the interface's dipole. Melting eight pairs again in r²SCAN moved their mean barriers by up to 0.7 eV, and the standard errors leave that out.", "A stack has a gap if r²SCAN gives it over 0.3 eV at its one k-point. The others are averaged in, and the mean is unsound if they are the majority.", "By our own rule, a cell is partly crystallised if its cations' strongest Bragg peak is over half a perfect crystal's. Glassy ones have 0.15 to 0.4 of it, and some lie between.", "The hybrid's gaps of these glasses can miss those of real films by about 2 eV either way. Silica's is 9.9 eV against a measured 8.9 (Afanas'ev and Stesmans, 2000)."], "this_stack": {"electron_barrier_ev": null, "hole_barrier_ev": null, "r2scan_gap_at_one_k_point_ev": 0.108}, "mean_of_all_stacks": {"electron_barrier_ev": null, "hole_barrier_ev": null, "percent_with_a_gap": 40.0}, "partly_crystallised": false, "strongest_bragg_peak_of_the_cations": 0.206, "mean_atom_of_the_channel_faces": {"bonds_to_insulator_anions": 2.0, "bonds_to_insulator_cations": 0.0, "bonds_along_the_face": 0.0, "share_with_under_four_bonds": 0.0}, "largest_force_left_ev_angstrom": 0.511, "quench_ps": 14.1, "structure_from_learned_potential": {"lattice_angstrom": [[10.88, 0.0, 0.0], [0.0, 10.88, 0.0], [0.0, 0.0, 35.427]], "sites_fractional": [["Si", 0.0145, 0.0172, 0.3821], ["Si", 0.2187, 0.2228, 0.3858], ["Si", 0.9761, 0.4735, 0.3814], ["Si", 0.2732, 0.7753, 0.3821], ["Si", 0.4811, 0.9786, 0.3834], ["Si", 0.7707, 0.2692, 0.3819], ["Si", 0.5205, 0.5247, 0.3879], ["Si", 0.7256, 0.7312, 0.383], ["Si", 0.1242, 0.3699, 0.3454], ["Si", 0.3723, 0.1263, 0.3476], ["Si", 0.1253, 0.8763, 0.3448], ["Si", 0.3776, 0.6241, 0.3468], ["Si", 0.6216, 0.3791, 0.3474], ["Si", 0.8744, 0.1251, 0.3441], ["Si", 0.622, 0.8732, 0.3446], ["Si", 0.8719, 0.6242, 0.3459], ["Si", 0.9996, 0.249, 0.3061], ["Si", 0.251, 0.0018, 0.3071], ["Si", 0.999, 0.7491, 0.3078], ["Si", 0.2507, 0.4993, 0.3085], ["Si", 0.4984, 0.2514, 0.3089], ["Si", 0.7488, 0.9986, 0.3073], ["Si", 0.498, 0.7482, 0.3066], ["Si", 0.7479, 0.4989, 0.3072], ["Si", 0.125, 0.125, 0.2687], ["Si", 0.375, 0.375, 0.2687], ["Si", 0.125, 0.625, 0.2687], ["Si", 0.375, 0.875, 0.2687], ["Si", 0.625, 0.125, 0.2687], ["Si", 0.875, 0.375, 0.2687], ["Si", 0.625, 0.625, 0.2687], ["Si", 0.875, 0.875, 0.2687], ["Si", 0.0, 0.0, 0.2303], ["Si", 0.25, 0.25, 0.2303], ["Si", 0.0, 0.5, 0.2303], ["Si", 0.25, 0.75, 0.2303], ["Si", 0.5, 0.0, 0.2303], ["Si", 0.75, 0.25, 0.2303], ["Si", 0.5, 0.5, 0.2303], ["Si", 0.75, 0.75, 0.2303], ["Si", 0.125, 0.375, 0.1919], ["Si", 0.375, 0.125, 0.1919], ["Si", 0.125, 0.875, 0.1919], ["Si", 0.375, 0.625, 0.1919], ["Si", 0.625, 0.375, 0.1919], ["Si", 0.875, 0.125, 0.1919], ["Si", 0.625, 0.875, 0.1919], ["Si", 0.875, 0.625, 0.1919], ["Si", 0.0, 0.25, 0.1536], ["Si", 0.25, 0.0, 0.1536], ["Si", 0.0, 0.75, 0.1536], ["Si", 0.25, 0.5, 0.1536], ["Si", 0.5, 0.25, 0.1536], ["Si", 0.75, 0.0, 0.1536], ["Si", 0.5, 0.75, 0.1536], ["Si", 0.75, 0.5, 0.1536], ["Si", 0.125, 0.125, 0.1152], ["Si", 0.375, 0.375, 0.1152], ["Si", 0.125, 0.625, 0.1152], ["Si", 0.375, 0.875, 0.1152], ["Si", 0.625, 0.125, 0.1152], ["Si", 0.875, 0.375, 0.1152], ["Si", 0.625, 0.625, 0.1152], ["Si", 0.875, 0.875, 0.1152], ["Si", 0.001, 0.9979, 0.0768], ["Si", 0.2478, 0.2524, 0.0756], ["Si", 0.0021, 0.497, 0.0763], ["Si", 0.2543, 0.7449, 0.0778], ["Si", 0.5006, 0.9988, 0.0766], ["Si", 0.754, 0.2461, 0.0782], ["Si", 0.4984, 0.5035, 0.0763], ["Si", 0.7501, 0.7485, 0.0753], ["Si", 0.1245, 0.3749, 0.0352], ["Si", 0.3762, 0.1284, 0.0388], ["Si", 0.1233, 0.8641, 0.0413], ["Si", 0.3773, 0.6282, 0.036], ["Si", 0.6283, 0.3743, 0.0424], ["Si", 0.8786, 0.1232, 0.0385], ["Si", 0.6218, 0.8704, 0.0367], ["Si", 0.8766, 0.6204, 0.0379], ["Si", 0.9766, 0.265, 0.9977], ["Si", 0.2674, 0.9737, 0.0073], ["Si", 0.0196, 0.7256, 0.9998], ["Si", 0.2316, 0.5251, 0.9986], ["Si", 0.5251, 0.2388, 0.0031], ["Si", 0.7256, 0.0235, 0.0033], ["Si", 0.4765, 0.7747, 0.9945], ["Si", 0.7694, 0.4704, 0.0028], ["O", 0.0325, 0.5154, 0.4217], ["O", 0.0453, 0.5153, 0.6972], ["O", 0.4614, 0.4696, 0.4255], ["Nb", 0.3334, 0.8917, 0.5566], ["O", 0.6768, 0.0701, 0.7754], ["O", 0.1266, 0.006, 0.7077], ["O", 0.8527, 0.6967, 0.7394], ["O", 0.0953, 0.1733, 0.8793], ["Nb", 0.129, 0.0987, 0.9284], ["O", 0.2488, 0.5217, 0.4608], ["O", 0.5714, 0.8873, 0.6903], ["O", 0.1458, 0.7072, 0.708], ["Nb", 0.0793, 0.796, 0.8303], ["O", 0.9812, 0.7836, 0.8742], ["Nb", 0.7279, 0.5673, 0.7456], ["O", 0.1155, 0.1188, 0.3967], ["O", 0.2047, 0.806, 0.7862], ["O", 0.1012, 0.9673, 0.8344], ["O", 0.0009, 0.86, 0.7417], ["O", 0.5566, 0.875, 0.7647], ["O", 0.1067, 0.2523, 0.8091], ["O", 0.8704, 0.2399, 0.8547], ["O", 0.3764, 0.877, 0.3929], ["O", 0.4176, 0.6284, 0.6633], ["O", 0.9521, 0.7823, 0.9627], ["Nb", 0.7185, 0.5383, 0.9116], ["O", 0.1139, 0.4604, 0.7758], ["Nb", 0.9696, 0.0665, 0.7263], ["O", 0.0146, 0.1976, 0.9588], ["O", 0.8601, 0.0319, 0.8325], ["O", 0.0749, 0.6453, 0.5026], ["Nb", 0.6369, 0.0046, 0.7275], ["O", 0.5766, 0.523, 0.8887], ["O", 0.3084, 0.4482, 0.8871], ["O", 0.3361, 0.2407, 0.5838], ["O", 0.7509, 0.9383, 0.8977], ["O", 0.4973, 0.2709, 0.4679], ["O", 0.6999, 0.5178, 0.9648], ["Nb", 0.0426, 0.3911, 0.7338], ["Nb", 0.3624, 0.3419, 0.9277], ["O", 0.8697, 0.4364, 0.7591], ["B", 0.2932, 0.1427, 0.6013], ["O", 0.6816, 0.0887, 0.4946], ["O", 0.4846, 0.46, 0.5522], ["B", 0.4569, 0.7685, 0.9147], ["O", 0.1859, 0.018, 0.9722], ["O", 0.3712, 0.8803, 0.9907], ["O", 0.3238, 0.4614, 0.814], ["Nb", 0.1911, 0.8567, 0.7331], ["O", 0.9581, 0.7434, 0.7963], ["B", 0.0767, 0.633, 0.6855], ["O", 0.3189, 0.9881, 0.7627], ["O", 0.4331, 0.2228, 0.8934], ["Nb", 0.3509, 0.3764, 0.4615], ["O", 0.8801, 0.4356, 0.8263], ["B", 0.6891, 0.9928, 0.9269], ["O", 0.2642, 0.2778, 0.4262], ["O", 0.4752, 0.8716, 0.8942], ["O", 0.0499, 0.7239, 0.5881], ["Nb", 0.271, 0.953, 0.6433], ["O", 0.6255, 0.6295, 0.3979], ["O", 0.2212, 0.7306, 0.4223], ["Nb", 0.4705, 0.7468, 0.6987], ["O", 0.3913, 0.8859, 0.6165], ["Nb", 0.2533, 0.3362, 0.7853], ["O", 0.7266, 0.2122, 0.4216], ["Nb", 0.4134, 0.8327, 0.7897], ["O", 0.6297, 0.1348, 0.996], ["B", 0.0695, 0.7529, 0.6249], ["O", 0.3197, 0.8797, 0.6906], ["O", 0.8734, 0.3719, 0.3929], ["Nb", 0.3424, 0.4098, 0.5652], ["Nb", 0.1143, 0.6322, 0.4519], ["O", 0.4324, 0.7043, 0.8225], ["B", 0.8302, 0.3879, 0.7939], ["O", 0.3043, 0.4745, 0.9627], ["O", 0.1253, 0.6266, 0.9865], ["O", 0.5992, 0.6526, 0.7172], ["O", 0.1861, 0.6651, 0.8478], ["O", 0.9845, 0.7526, 0.4404], ["Nb", 0.1623, 0.6806, 0.5493], ["O", 0.0043, 0.9787, 0.9176], ["O", 0.289, 0.0352, 0.903], ["Nb", 0.4515, 0.0484, 0.8859], ["O", 0.787, 0.804, 0.4183], ["O", 0.3834, 0.6803, 0.899], ["Nb", 0.8902, 0.8453, 0.9156], ["O", 0.1997, 0.5132, 0.5545], ["O", 0.365, 0.7425, 0.7423], ["O", 0.7587, 0.9741, 0.9603], ["O", 0.783, 0.6957, 0.909], ["O", 0.291, 0.1278, 0.641], ["O", 0.2388, 0.2445, 0.941], ["Nb", 0.0209, 0.1292, 0.8349], ["B", 0.9073, 0.8357, 0.4263], ["O", 0.981, 0.0888, 0.7752], ["O", 0.7466, 0.2955, 0.7948], ["O", 0.309, 0.345, 0.5101], ["O", 0.4909, 0.3066, 0.9641], ["O", 0.3907, 0.9816, 0.8245], ["B", 0.9353, 0.7662, 0.7585], ["O", 0.5958, 0.1043, 0.8496], ["B", 0.4024, 0.5064, 0.6498], ["O", 0.5344, 0.0233, 0.4236], ["O", 0.2505, 0.0367, 0.5837], ["O", 0.3203, 0.7156, 0.569], ["O", 0.6569, 0.412, 0.7228], ["O", 0.6731, 0.5751, 0.7903], ["Nb", 0.5167, 0.325, 0.7138], ["O", 0.9458, 0.9535, 0.4176], ["O", 0.4537, 0.9288, 0.5277], ["O", 0.5105, 0.7465, 0.9502], ["O", 0.1957, 0.8457, 0.527], ["Nb", 0.3345, 0.585, 0.8565], ["O", 0.3274, 0.1776, 0.7993], ["O", 0.872, 0.3698, 0.9885], ["Nb", 0.7311, 0.1374, 0.8221], ["O", 0.1897, 0.3016, 0.7331], ["O", 0.1217, 0.863, 0.6351], ["B", 0.8636, 0.3663, 0.8583], ["O", 0.5591, 0.1493, 0.7098], ["O", 0.4496, 0.4125, 0.6734], ["B", 0.3403, 0.0564, 0.7954], ["O", 0.0357, 0.666, 0.6509], ["O", 0.3445, 0.4782, 0.6186], ["O", 0.8336, 0.4206, 0.8915], ["O", 0.8021, 0.0083, 0.7122], ["O", 0.4157, 0.3477, 0.753], ["O", 0.9632, 0.2335, 0.7137], ["Nb", 0.6084, 0.1456, 0.456], ["O", 0.5818, 0.0531, 0.9249]]}, "structure_after_r2scan": {"lattice_angstrom": [[10.88, 0.0, 0.0], [0.0, 10.88, 0.0], [0.0, 0.0, 35.427]], "sites_fractional": [["Si", 0.0165, 0.0184, 0.3821], ["Si", 0.2208, 0.223, 0.387], ["Si", 0.9708, 0.4692, 0.3832], ["Si", 0.2739, 0.774, 0.378], ["Si", 0.4806, 0.974, 0.3837], ["Si", 0.7657, 0.265, 0.3827], ["Si", 0.5223, 0.5267, 0.3865], ["Si", 0.7268, 0.7311, 0.3823], ["Si", 0.1232, 0.3701, 0.3472], ["Si", 0.3737, 0.1259, 0.3488], ["Si", 0.1236, 0.8778, 0.3439], ["Si", 0.3793, 0.6225, 0.3451], ["Si", 0.6214, 0.3773, 0.3476], ["Si", 0.8739, 0.1247, 0.3449], ["Si", 0.6229, 0.8733, 0.3446], ["Si", 0.873, 0.622, 0.3465], ["Si", 0.9996, 0.2493, 0.3067], ["Si", 0.2521, 0.0033, 0.3071], ["Si", 0.998, 0.7481, 0.3075], ["Si", 0.249, 0.4972, 0.3083], ["Si", 0.4978, 0.2506, 0.3088], ["Si", 0.7494, 0.9989, 0.3071], ["Si", 0.4998, 0.7489, 0.306], ["Si", 0.7479, 0.4982, 0.3074], ["Si", 0.125, 0.125, 0.2687], ["Si", 0.375, 0.375, 0.2687], ["Si", 0.125, 0.625, 0.2687], ["Si", 0.375, 0.875, 0.2687], ["Si", 0.625, 0.125, 0.2687], ["Si", 0.875, 0.375, 0.2687], ["Si", 0.625, 0.625, 0.2687], ["Si", 0.875, 0.875, 0.2687], ["Si", 0.0, 0.0, 0.2303], ["Si", 0.25, 0.25, 0.2303], ["Si", 0.0, 0.5, 0.2303], ["Si", 0.25, 0.75, 0.2303], ["Si", 0.5, 0.0, 0.2303], ["Si", 0.75, 0.25, 0.2303], ["Si", 0.5, 0.5, 0.2303], ["Si", 0.75, 0.75, 0.2303], ["Si", 0.125, 0.375, 0.1919], ["Si", 0.375, 0.125, 0.1919], ["Si", 0.125, 0.875, 0.1919], ["Si", 0.375, 0.625, 0.1919], ["Si", 0.625, 0.375, 0.1919], ["Si", 0.875, 0.125, 0.1919], ["Si", 0.625, 0.875, 0.1919], ["Si", 0.875, 0.625, 0.1919], ["Si", 0.0, 0.25, 0.1536], ["Si", 0.25, 0.0, 0.1536], ["Si", 0.0, 0.75, 0.1536], ["Si", 0.25, 0.5, 0.1536], ["Si", 0.5, 0.25, 0.1536], ["Si", 0.75, 0.0, 0.1536], ["Si", 0.5, 0.75, 0.1536], ["Si", 0.75, 0.5, 0.1536], ["Si", 0.125, 0.125, 0.1152], ["Si", 0.375, 0.375, 0.1152], ["Si", 0.125, 0.625, 0.1152], ["Si", 0.375, 0.875, 0.1152], ["Si", 0.625, 0.125, 0.1152], ["Si", 0.875, 0.375, 0.1152], ["Si", 0.625, 0.625, 0.1152], ["Si", 0.875, 0.875, 0.1152], ["Si", 0.0008, 0.9988, 0.0769], ["Si", 0.2471, 0.2532, 0.0757], ["Si", 0.9997, 0.4989, 0.0758], ["Si", 0.2538, 0.7458, 0.0775], ["Si", 0.4996, 0.0004, 0.0766], ["Si", 0.7536, 0.2481, 0.0778], ["Si", 0.4988, 0.5038, 0.0763], ["Si", 0.7508, 0.7483, 0.0753], ["Si", 0.1245, 0.3773, 0.0351], ["Si", 0.3746, 0.1296, 0.0382], ["Si", 0.1219, 0.8656, 0.0408], ["Si", 0.3796, 0.6296, 0.0357], ["Si", 0.6305, 0.3788, 0.0413], ["Si", 0.88, 0.1256, 0.0381], ["Si", 0.625, 0.874, 0.0372], ["Si", 0.8743, 0.622, 0.0358], ["Si", 0.977, 0.2691, 0.9981], ["Si", 0.2682, 0.9727, 0.0072], ["Si", 0.021, 0.7272, 0.9991], ["Si", 0.2308, 0.5285, 0.9993], ["Si", 0.5275, 0.2388, 0.0044], ["Si", 0.7275, 0.0263, 0.0033], ["Si", 0.481, 0.7799, 0.9962], ["Si", 0.7694, 0.4717, 0.9993], ["O", 0.0242, 0.5134, 0.4238], ["O", 0.0789, 0.5442, 0.6995], ["O", 0.4632, 0.475, 0.4254], ["Nb", 0.3475, 0.968, 0.545], ["O", 0.6982, 0.0667, 0.776], ["O", 0.1509, 0.0373, 0.713], ["O", 0.8897, 0.7186, 0.7393], ["O", 0.107, 0.1883, 0.881], ["Nb", 0.137, 0.1073, 0.9296], ["O", 0.2426, 0.5144, 0.4601], ["O", 0.6006, 0.9185, 0.6872], ["O", 0.1671, 0.7411, 0.7095], ["Nb", 0.1141, 0.7975, 0.8327], ["O", 0.002, 0.785, 0.8739], ["Nb", 0.7624, 0.5918, 0.745], ["O", 0.1173, 0.1188, 0.3975], ["O", 0.2386, 0.8317, 0.7878], ["O", 0.1247, 0.9751, 0.8363], ["O", 0.0293, 0.8888, 0.7472], ["O", 0.5666, 0.8877, 0.7572], ["O", 0.1499, 0.2444, 0.8097], ["O", 0.889, 0.252, 0.8532], ["O", 0.3736, 0.8737, 0.3927], ["O", 0.45, 0.6639, 0.6676], ["O", 0.9572, 0.7843, 0.9606], ["Nb", 0.7111, 0.5503, 0.9069], ["O", 0.1287, 0.4605, 0.7807], ["Nb", 0.99, 0.0921, 0.7286], ["O", 0.0224, 0.2008, 0.9594], ["O", 0.8825, 0.0382, 0.836], ["O", 0.1155, 0.6875, 0.501], ["Nb", 0.6604, 0.031, 0.7256], ["O", 0.5639, 0.5523, 0.8802], ["O", 0.326, 0.4581, 0.8885], ["O", 0.3721, 0.2872, 0.5896], ["O", 0.7593, 0.9363, 0.8977], ["O", 0.4976, 0.2657, 0.4665], ["O", 0.7029, 0.5181, 0.9594], ["Nb", 0.0738, 0.4126, 0.7341], ["Nb", 0.369, 0.347, 0.9304], ["O", 0.8934, 0.4517, 0.7573], ["B", 0.3339, 0.1844, 0.6056], ["O", 0.695, 0.088, 0.4944], ["O", 0.538, 0.4828, 0.554], ["B", 0.4651, 0.785, 0.9174], ["O", 0.1908, 0.0132, 0.9702], ["O", 0.3724, 0.8812, 0.9901], ["O", 0.3492, 0.473, 0.816], ["Nb", 0.2203, 0.8868, 0.7342], ["O", 0.006, 0.7392, 0.7952], ["B", 0.1125, 0.6588, 0.6859], ["O", 0.3475, 0.0128, 0.7623], ["O", 0.4417, 0.2332, 0.8932], ["Nb", 0.3628, 0.3809, 0.4607], ["O", 0.8955, 0.4459, 0.8241], ["B", 0.6994, 0.997, 0.9264], ["O", 0.2694, 0.2779, 0.4274], ["O", 0.4855, 0.8835, 0.8952], ["O", 0.1123, 0.7528, 0.5872], ["Nb", 0.3163, 0.9811, 0.642], ["O", 0.6259, 0.6307, 0.3976], ["O", 0.2192, 0.7154, 0.4167], ["Nb", 0.5054, 0.7796, 0.703], ["O", 0.4296, 0.9185, 0.614], ["Nb", 0.2827, 0.3502, 0.7865], ["O", 0.7128, 0.2035, 0.421], ["Nb", 0.4328, 0.8445, 0.7901], ["O", 0.6296, 0.1352, 0.9948], ["B", 0.1242, 0.7765, 0.6244], ["O", 0.3495, 0.91, 0.692], ["O", 0.8674, 0.368, 0.3946], ["Nb", 0.3897, 0.4466, 0.564], ["Nb", 0.118, 0.6326, 0.4502], ["O", 0.4624, 0.7206, 0.8224], ["B", 0.8515, 0.3969, 0.791], ["O", 0.3023, 0.4768, 0.9626], ["O", 0.126, 0.6286, 0.9852], ["O", 0.6374, 0.6819, 0.7174], ["O", 0.2274, 0.6814, 0.8479], ["O", 0.9853, 0.7521, 0.4411], ["Nb", 0.2103, 0.7324, 0.5434], ["O", 0.0105, 0.9863, 0.9153], ["O", 0.3038, 0.046, 0.9024], ["Nb", 0.4639, 0.0612, 0.8848], ["O", 0.7889, 0.8035, 0.4176], ["O", 0.3864, 0.6969, 0.9036], ["Nb", 0.9058, 0.8512, 0.9135], ["O", 0.2683, 0.5748, 0.5517], ["O", 0.3831, 0.7584, 0.7426], ["O", 0.7645, 0.9784, 0.9602], ["O", 0.7911, 0.6935, 0.9045], ["O", 0.3403, 0.1571, 0.6443], ["O", 0.2521, 0.2417, 0.9445], ["Nb", 0.0462, 0.1334, 0.8359], ["B", 0.9092, 0.8344, 0.4259], ["O", 0.9791, 0.1201, 0.7778], ["O", 0.7711, 0.3015, 0.7912], ["O", 0.3455, 0.3768, 0.513], ["O", 0.4969, 0.3111, 0.965], ["O", 0.4196, 0.9991, 0.8241], ["B", 0.9733, 0.7828, 0.7601], ["O", 0.6229, 0.1242, 0.8493], ["B", 0.4357, 0.5462, 0.6504], ["O", 0.5363, 0.0075, 0.4247], ["O", 0.2862, 0.0838, 0.5859], ["O", 0.3745, 0.7928, 0.5499], ["O", 0.6814, 0.4396, 0.7219], ["O", 0.7065, 0.6012, 0.7896], ["Nb", 0.5406, 0.3559, 0.713], ["O", 0.9486, 0.952, 0.4173], ["O", 0.4353, 0.0295, 0.5088], ["O", 0.5249, 0.7602, 0.9517], ["O", 0.1975, 0.9159, 0.5273], ["Nb", 0.383, 0.5901, 0.8615], ["O", 0.3741, 0.1992, 0.7986], ["O", 0.8723, 0.3708, 0.9855], ["Nb", 0.7579, 0.1449, 0.8212], ["O", 0.2236, 0.3296, 0.7328], ["O", 0.1661, 0.8889, 0.6365], ["B", 0.8697, 0.3763, 0.8553], ["O", 0.5866, 0.1786, 0.7109], ["O", 0.4736, 0.4456, 0.6732], ["B", 0.3755, 0.077, 0.7947], ["O", 0.0902, 0.684, 0.6491], ["O", 0.3885, 0.5304, 0.617], ["O", 0.8168, 0.4297, 0.8863], ["O", 0.8278, 0.0384, 0.7112], ["O", 0.4432, 0.3785, 0.7528], ["O", 0.9957, 0.2575, 0.7145], ["Nb", 0.6037, 0.1321, 0.4576], ["O", 0.5968, 0.065, 0.9229]]}, "definitions": "The barrier for holes is the channel's valence edge less the insulator's, and that for electrons is the insulator's conduction edge less the channel's. By our own rule, the glass's valence edge passes over one filled level for every 20 anions, which in oxides usually puts it 0.2 to 0.7 eV under the highest, and with nitrogen can put it further. Its conduction edge passes over up to as many empty levels that are spread over fewer than ten atoms.", "notes_on_the_results": {"why_null": "Most of this design's stacks have no gap, so charge can cross their interfaces and pin the line-up. The mean barriers are left null, as are those of each stack with no gap."}, "run_times": ["r²SCAN and HSE06 on the channel's crystal in our DFT code (8 atoms): 26 s on 16 vCPUs (Intel Xeon).", "melt, quench and vibrations of the glass with PET-MAD, 6 runs (109 atoms): 901 to 1,886 s each on 4 vCPUs (AMD EPYC, Intel Xeon).", "r²SCAN relaxation of the glass in our DFT code, 6 runs (109 atoms): 312 to 1,096 s each on 16 vCPUs (AMD EPYC, Intel Xeon).", "levels of the glass in our DFT code, once with HSE06 and twice with dielectric-dependent PBE0, 6 runs (109 atoms): 533 to 771 s each on 16 vCPUs (AMD EPYC, Intel Xeon).", "melt and quench of the insulator on the channel with PET-MAD, 10 runs (219 atoms): 747 to 1,270 s each on 16 vCPUs (AMD EPYC, Intel Xeon).", "r²SCAN relaxation of the stack in our DFT code, 10 runs (219 atoms): 192 to 514 s each on 16 vCPUs (Intel Xeon)."]}